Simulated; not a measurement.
{"formula": "Ca3Pd9GeB2", "space_group": "P-3m1", "property": "electric field gradients and quadrupole couplings", "method": {"name": "r²SCAN", "program": "our DFT code", "known_error": "In our tests on 74 crystals, 83 quadrupole couplings of various elements lay typically 10% from the measured ones, and within 25% four times in five, though small ones can be far off."}, "notes": ["The gradients are for atoms at rest. Vzz is the tensor's principal value of largest size. A coupling is the size of eQVzz/h, for the isotope's tabulated quadrupole moment Q (Stone, IAEA, INDC(NDS)-0833, 2021). A site's number counts its element's sites in the structure's order."], "caution": "Some of these results are doubtful; see the notes after them.", "structure": {"cell": {"a": 5.805, "c": 8.743}, "sites": [["Ca", "1a", 0, 0, 0], ["Ca", "2d", "1/3", "2/3", 0.3779], ["Pd", "3e", 0.5, 0, 0], ["Pd", "6i", 0.1638, 0.8362, 0.7172], ["Ge", "1b", 0, 0, 0.5], ["B", "2d", "1/3", "2/3", 0.8505]], "relaxed_in": "r²SCAN", "starting_structure": "a calculated one from the Alexandria database"}, "values": {"sites": {"Ca1": {"Vzz_1e21_V_per_m2": -0.43, "asymmetry": 0.0, "isotope": "43Ca", "quadrupole_coupling_size_MHz": 0.429, "highest_NQR_line_MHz": 0.092}, "Ca2": {"Vzz_1e21_V_per_m2": 1.09, "asymmetry": 0.0, "isotope": "43Ca", "quadrupole_coupling_size_MHz": 1.08, "highest_NQR_line_MHz": 0.231}, "Pd1": {"Vzz_1e21_V_per_m2": 6.94, "asymmetry": 0.81, "isotope": "105Pd", "quadrupole_coupling_size_MHz": 111, "highest_NQR_line_MHz": 30.2}, "Pd2": {"Vzz_1e21_V_per_m2": -6.58, "asymmetry": 0.15, "isotope": "105Pd", "quadrupole_coupling_size_MHz": 105, "highest_NQR_line_MHz": 31.3}, "Ge": {"Vzz_1e21_V_per_m2": -12.8, "asymmetry": 0.0, "isotope": "73Ge", "quadrupole_coupling_size_MHz": 60.7, "highest_NQR_line_MHz": 10.1}, "B": {"Vzz_1e21_V_per_m2": -0.17, "asymmetry": 0.0, "Vzz_axis": "along c", "isotope": "11B", "quadrupole_coupling_size_MHz": 0.163, "highest_NQR_line_MHz": 0.082}}}, "ground_state": {"method": "r²SCAN", "program": "our DFT code", "energy_above_hull_meV_per_atom": 71, "magnetic_order": "none"}, "notes_on_the_results": {"notes": ["By Löwdin's projections, B's p orbital along the axis of Vzz holds 0.90 electrons, and the two across it 0.85 each on average. These counts move charge from anions to cations, so they compare only between sites with like neighbours, and to about 0.03 electron. In our tests an imbalance of under 0.2 electron followed the gradient poorly.", "The gradient at Pd1 and Pd2 is what is left of large parts that cancel. In our repeats of gradients over 0.3 × 10²¹ V/m² that passed our other checks, our DFT code's and VASP's sizes differed by over a quarter at 3 of 36 sites of Pd and 12 of 55 of Pt.", "At Ca1, Ca2, Pd1, Pd2 and Ge, a coarser mesh of k-points may change the gradient by up to a quarter, or by 0.04 × 10²¹ V/m² where it is small.", "Where the asymmetry is near 1, Vzz's sign and axis say little."]}, "run_times": {"this_property": ["Our DFT code, r²SCAN single point with electric field gradients, 2 runs (15 atoms): 22 s (450 k-points) and 26 s (972 k-points) on 16 vCPUs (Intel Xeon).", "Our DFT code, r²SCAN single point (15 atoms, 450 k-points): 15 s on 16 vCPUs (Intel Xeon).", "Together these used 17 vCPU-minutes."]}}